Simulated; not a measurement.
{"formula": "Mo2O3", "space_group": "R-3c", "property": "Raman spectrum", "method": {"name": "harmonic modes at Γ, from force constants by displacements in r²SCAN+U, and Raman tensors by perturbation theory in PBEsol, with Placzek's formula for a powder's areas at 532 nm and 300 K, off resonance", "program": "The DFT code, with our own scripts for the modes, their symmetries and their areas", "known_error": "In our tests on 11 magnets with a gap, ten of them with a U, half of 62 measured Raman lines were met within 1.2%, and nine in ten within 3.8%."}, "notes": ["Strongest means of largest area. Widths aren't calculated, and a narrow line may stand taller.", "At third order the DFT code takes a magnet only in a GGA without a U, whose gap is usually far too narrow, and the response may then be several times too large. So the lines' areas, the permittivity and any longitudinal frequency are unsettled, and nothing that rests on them counts as a value.", "Only a few kinds of bond are examined in naming a mode's motion, so it may also stretch others.", "Scattering by magnons is left out.", "The remaining notes are on the crystal's structure and ground state.", "The gap in r²SCAN+U may be too narrow, but a U on Mo or W can also open a gap in a crystal that is really a metal.", "r²SCAN+U can choose the wrong magnetic order, or give one to a crystal that really has none."], "caution": "Some of these results are doubtful; see the notes after them.", "values": {"lines_allowed_by_symmetry": 7, "strongest_line_cm-1": null, "strongest_line_percent_of_area": null, "strongest_line_efficiency_1e-9_per_cm_per_sr": null, "total_efficiency_1e-9_per_cm_per_sr": null, "lines": [{"frequency_cm-1": 180, "symmetry": "Eg", "area_percent_of_strongest": null, "kinetic_energy_and_motion": "Mo 88%"}, {"frequency_cm-1": 193, "symmetry": "A1g", "area_percent_of_strongest": null, "kinetic_energy_and_motion": "Mo 90%"}, {"frequency_cm-1": 251, "symmetry": "Eg", "area_percent_of_strongest": null, "kinetic_energy_and_motion": "Mo 91%"}, {"frequency_cm-1": 336, "symmetry": "Eg", "area_percent_of_strongest": null, "kinetic_energy_and_motion": "O 87%"}, {"frequency_cm-1": 449, "symmetry": "A1g", "area_percent_of_strongest": null, "kinetic_energy_and_motion": "O 90%; stretches Mo–O"}, {"frequency_cm-1": 475, "symmetry": "Eg", "area_percent_of_strongest": null, "kinetic_energy_and_motion": "O 94%; stretches Mo–O"}, {"frequency_cm-1": 540, "symmetry": "Eg", "area_percent_of_strongest": null, "kinetic_energy_and_motion": "O 97%; stretches Mo–O"}], "optical_modes_by_where_symmetry_allows_them": {"Raman": "2A1g + 5Eg", "infrared": "2A2u + 4Eu", "neither Raman nor infrared": "2A1u + 3A2g"}, "mean_electronic_permittivity_in_PBEsol": null}, "structure": {"cell": {"a": 5.293, "c": 14.885}, "sites": [["Mo", "12c", 0, 0, 0.1546], ["O", "18e", 0.3099, 0, 0.25]], "relaxed_in": "r²SCAN+U (U = 2.7 eV on Mo)", "starting_structure": "a calculated one from the Open Quantum Materials Database"}, "ground_state": {"method": "r²SCAN+U", "program": "dft", "energy_above_hull_meV_per_atom": 0, "magnetic_order": "antiferromagnetic"}, "notes_on_the_results": {"notes": ["By the unsettled areas, the line of largest area, at 449 cm⁻¹ and of symmetry A1g, has an efficiency of 109463 × 10⁻⁹ per cm and steradian, and 38% of the area of all the lines. Together, they have 290358 × 10⁻⁹ per cm and steradian.", "In the vibration at 449 cm⁻¹, with the largest move of an atom taken as 0.1 Å, the first-order changes of length include −0.06 to +0.09 Å for Mo–O (2.11 to 2.17 Å long, and changing most at 2.17).", "With a least direct gap of only 0.56 eV in PBEsol, the Raman strengths are rough, and in our test a gap of 1.2 eV gave ZnO the wrong strongest line. They grow fast as a gap narrows, so any error in the gap shows in them, and a laser of 2.33 eV that is near the real gap, or above it, gives other strengths, by resonance.", "A separate calculation of its harmonic spectrum, by frozen waves, found no imaginary mode at its own wavevectors.", "The remaining notes are on the crystal's structure and ground state.", "The crystal's relaxation moved far from the starting structure.", "The lowest calculated mixture of competing phases rests on the fitted energy of Mo, with which that metal's compounds are usually off by 0.1 eV for each of its atoms, and seldom by over 0.3. Alloys and other metal-rich compounds of Mo are left out in r²SCAN+U, and one of them might lower the mixture.", "A U works against bonds between atoms of Mo or W, and favours moments in their place. In this crystal, atoms of Mo or W have moments, and their polyhedra share edges or faces. Not all such neighbours really bond. But if these do, their moments, their couplings and the gap may be false, and a form with shorter bonds may be more stable. An oxide may also seem much more stable than it is: of 36 with such moments, the U lowered the energy above the hull in 28, and by over 100 meV per atom in 11."]}, "run_times": {"this_property": ["r²SCAN+U finite-difference Γ-point phonons with their ground state (10 atoms, 108 k-points, spin-polarised): 1.8 min on 16 vCPUs (AMD EPYC).", "PBEsol single point, 3 runs (10 atoms, spin-polarised): from 6 s (108 k-points) to 13 s (7×7×7 k-mesh) on 4 vCPUs, summing to 26 s.", "PBEsol DFPT Raman tensors and χ⁽²⁾ with their ground state (10 atoms, 5×5×5 k-mesh, 14×14×14 k-mesh for the field's response in a reduced basis, spin-polarised): 59 min on 16 vCPUs (AMD EPYC).", "PBEsol single point with band energies, 3 runs (10 atoms, 7×7×7 k-mesh, spin-polarised): from 19 s (bands at 31 k-points) to 29 s (bands at 113 k-points) on 4 vCPUs, summing to 75 s.", "Together these used 16 vCPU-hours."]}}